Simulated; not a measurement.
{"formula": "RbAcSnS3", "space_group": "P2_1/m", "property": "spin–orbit splittings at the band edges", "method": {"name": "r²SCAN with spin–orbit coupling", "program": "dft", "known_error": "In our tests on 11 semiconductors with no atom heavier than tellurium, r²SCAN's split-off energies were typically 5% under the measured ones (in Carrier and Wei, arXiv:cond-mat/0403409), while its gaps are usually too narrow, and its spin splittings have had only one test against measurement (Sakano et al., arXiv:1205.3005)."}, "notes": ["The bands, and so the gap, were made self-consistent with spin–orbit coupling, with no atom moved.", "The crystal has an inversion, which with time reversal keeps every level twofold, so no band's spins are split.", "Coordinates of k are in the reciprocal axes of the conventional cell.", "The remaining notes are on the crystal's structure and ground state.", "The gap in r²SCAN+rVV10 is typically 20 to 30% too narrow, by our tests."], "caution": "The crystal's structure or ground state is in some doubt; see the notes after the results.", "values": {"r²SCAN_gap_without_the_coupling_eV": 1.38, "r²SCAN_gap_with_the_coupling_eV": 1.36, "valence_top_at": "near k = (0, 0.12, 0)", "conduction_bottom_at": "Γ", "valence_spin_splitting_meV": 0, "valence_spin_splitting_coefficient_α_eV_Å": 0, "conduction_spin_splitting_meV": 0, "conduction_spin_splitting_coefficient_α_eV_Å": 0}, "structure": {"cell": {"a": 8.462, "b": 4.241, "c": 11.584, "beta": 103.88}, "sites": [["Rb", "2e", 0.2543, 0.25, 0.2817], ["Ac", "2e", 0.6661, 0.25, 0.1459], ["Sn", "2e", 0.1415, 0.25, 0.565], ["S", "2e", 0.079, 0.25, 0.7667], ["S", "2e", 0.5832, 0.25, 0.8842], ["S", "2e", 0.6622, 0.25, 0.4053]], "relaxed_in": "r²SCAN+rVV10", "starting_structure": "a calculated one from the Alexandria database"}, "ground_state": {"method": "r²SCAN+rVV10", "program": "dft", "energy_above_hull_meV_per_atom": 65, "magnetic_order": "none"}, "notes_on_the_results": {"notes": ["Without the coupling, neither edge is a threefold level that lies clear of the other bands, so no split-off energy is given.", "The remaining notes are on the crystal's structure and ground state.", "The crystal's strongest bonds, judged by their lengths, formed layers before its relaxation, and now form a three-dimensional network."]}, "run_times": {"this_property": ["r²SCAN single point, 2 runs (12 atoms): 17 s (24 k-points) and 53 s (100 k-points) on 4 vCPUs (Intel Xeon).", "r²SCAN single point with band energies (12 atoms, 24 k-points, bands at 72 k-points): 18 s on 16 vCPUs (Intel Xeon).", "r²SCAN single point with band energies, 2 runs (12 atoms, 24 k-points): 39 s (bands at 15 k-points) and 51 s (bands at 35 k-points) on 4 vCPUs (Intel Xeon).", "r²SCAN+SOC single point with band energies (12 atoms, 24 k-points, with a search for the band edges over many further k-points): 15 min on 16 vCPUs (Intel Xeon).", "Together these used 4.1 vCPU-hours."]}}